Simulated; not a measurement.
{"formula": "CuIn2S4", "space_group": "Fd-3m", "property": "orbital make-up of the electronic states", "method": {"name": "r²SCAN, with Löwdin's projections of the states", "program": "our DFT code", "known_error": "In our tests on 61 crystals, our DFT code and VASP agreed within 0.05 eV on a centre and 1 point on a share nine times in ten, but another choice of orbitals often changes a share by 10 to 60% of itself, and typically moves a centre by 0.1 eV, or by 0.3 for an early metal's d and 0.7 for a metal's p."}, "notes": ["Our DFT code projects the states on free atoms' orbitals, made orthogonal by Löwdin's method, and our own script averages over energy, so counts and shares are approximate.", "A shell's centre is the mean energy of the middle 80% of its filled states, over all its element's atoms, and its marks are the means around their 10% and 90% points. Its count includes its share of the bonds, so a formally empty shell has one too.", "Energies are from the Fermi level, and states are counted down to −12 eV, or −17 for In 5s, In 5p and S 3p. A shell may have gaps between its marks, so its centre is a mean and needn't be a level. Weight in a distant band can pull a mark far out, and the centre too.", "Densities of states are of both spins, and are converged to about 5%, except beside narrow peaks and in dips. Those at the Fermi level are averaged over about 0.1 eV, so beside a steep edge they take in its tail.", "The rest of the states lies in shells that aren't named, such as most elements' outer s, or in no orbital, as between the atoms. Most metals' empty p shells aren't projected on, so their neighbours' counts and shares take in part of that weight.", "These states are calculated without spin–orbit coupling, which would split In 5p."], "structure": {"origin_choice": 2, "cell": {"a": 10.52}, "sites": [["Cu", "8a", 0.125, 0.125, 0.125], ["In", "16d", 0.5, 0.5, 0.5], ["S", "32e", 0.2512, 0.2512, 0.2512]], "relaxed_in": "r²SCAN", "starting_structure": "a calculated one from the Materials Project"}, "values": {"filled_shells": {"Cu 3d": {"electrons_per_atom": 9.6, "centre_eV": -1.96, "lower_mark_eV": -3.4, "upper_mark_eV": -0.5}, "In 5s": {"electrons_per_atom": 0.9, "centre_eV": -6.05, "lower_mark_eV": -13.1, "upper_mark_eV": -2.7}, "In 5p": {"electrons_per_atom": 1.6, "centre_eV": null, "lower_mark_eV": null, "upper_mark_eV": -1.4}, "S 3p": {"electrons_per_atom": 4.7, "centre_eV": -2.56, "lower_mark_eV": -5.3, "upper_mark_eV": -0.4}}, "states_at_the_fermi_level_per_eV_per_atom": 0.63, "mean_states_per_eV_per_atom_in_ranges_from_the_fermi_level": {"−1.5 to 0 eV": 0.92, "−0.3 to 0 eV": 0.96, "0 to 0.3 eV": 0.47, "0 to 1.5 eV": 0.095}, "shares_at_the_fermi_level_percent": {"S 3p": 70, "Cu 3d": 26, "In 5p": 1, "the rest": 3}, "states_at_the_fermi_level_per_eV_per_atom_of_its_element": {"Cu 3d": 1.15, "In 5s": 0.003, "In 5p": 0.026, "S 3p": 0.77}}, "ground_state": {"method": "r²SCAN", "program": "our DFT code", "energy_above_hull_meV_per_atom": 66, "magnetic_order": "none"}, "notes_on_the_results": {"notes": ["Part of In 5p lies far down, among the s bands, which pull its lower mark down to −13.1 eV, and can pull its centre too, which comes out at −6.33 eV, so neither is given as a value.", "Within 1.5 eV of the Fermi level the density of states, per eV and atom and averaged over about 0.1 eV, is highest (1.20) at −1.00 eV. It stays above half of that from −1.18 to +0.13 eV. Within 1.5 eV of the Fermi level it is lowest (0.000) at +1.10 eV."]}, "run_times": {"this_property": ["Our DFT code, r²SCAN single point with density of states (14 atoms, 6×6×6 k-mesh, 11×11×11 k-mesh for the density of states): 11 s on 16 vCPUs (AMD EPYC)."]}}